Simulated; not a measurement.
{"formula": "LiPr2(CN2)2F3", "space_group": "C2/c", "property": "vacancy", "of": {"defect": "C vacancy", "charge": 0}, "method": {"name": "r²SCAN supercell, relaxed in a fixed cell", "program": "our DFT code", "known_error": "In 25 pure metals the vacancy's energy was 0.3 eV from the measured one on average and up to 1.1 eV off, and five vacancies other than O's in compounds with a gap were 0.2 to 1.1 eV too low; no alloy or metallic compound was checked, and of magnetic compounds only two oxides, whose O vacancies were 0.3 and 0.9 eV too high."}, "notes": ["It is in a supercell of 96 atoms that repeats every 10.8 Å.", "The 4f electrons of Pr are held in the core, so a vacancy's electrons or holes can't change their number here. If they do in the real crystal, the vacancy takes less energy.", "In the compound the chemical potential of C is at most its element's, and wherever it is lower, the vacancy costs less by as much.", "Only the neutral defect was calculated, though in a crystal with a gap a charged one may cost less.", "The remaining notes are on the crystal's structure and ground state.", "Pr is calculated as trivalent, with its 4f electrons held in the core, so their moment and levels are left out. Its PAW file is pslibrary's, regenerated with an added f projector that was set by agreement with VASP.", "Pr's filled 4f level can really lie above the anions' bands, and narrow the gap greatly.", "The gap in r²SCAN is usually too narrow, unless a real 4f level lies inside it."], "values": {"formation_energy_with_its_atom_put_in_its_element_eV": 3.15, "the_same_with_no_atom_moved_eV": 8.3, "element_as": "graphite (space group P6_3/mmc)", "change_of_net_moment_without_4f_moments_muB": 2.0}, "structure": {"cell": {"a": 11.631, "b": 6.591, "c": 8.531, "beta": 115.26}, "sites": [["Li", "4e", 0, 0.0947, 0.25], ["Pr", "8f", 0.2133, 0.4953, 0.3322], ["C", "8f", 0.0241, 0.2504, 0.9528], ["N", "8f", 0.086, 0.2017, 0.6331], ["N", "8f", 0.1364, 0.2997, 0.0362], ["F", "4e", 0, 0.3929, 0.25], ["F", "8f", 0.1862, 0.1227, 0.3654]], "relaxed_in": "r²SCAN", "starting_structure": "a calculated one from the Materials Project"}, "ground_state": {"method": "r²SCAN", "program": "our DFT code", "energy_above_hull_meV_per_atom": 0, "magnetic_order_without_4f_moments": "none"}, "notes_on_the_results": {"notes": ["Relaxing moves the nearest atoms: 2 N by 0.50 to 0.67 Å inwards. The distances that shorten by 0.4 Å or more, to under 3.6 Å, are 1 N–N from 2.45 to 1.27 Å, 1 Li–N from 3.06 to 2.27 Å, 1 Li–N from 3.18 to 2.38 Å, 1 N–Pr from 4.13 to 3.58 Å and 1 Li–N from 3.45 to 2.78 Å. One further Li atom moves by 0.7 Å.", "The crystal's gap in r²SCAN is 4.14 eV, and the vacancy leaves 2.0 electrons in it, about 2.3 eV above the valence band. Its empty levels lie down to about 0.3 eV under the conduction band.", "A learned potential (PET-OMat) gave DFT its first guess, and found no other low minimum by pushing the atoms around this vacancy. From the undistorted crystal, DFT reached the same energy. A further starting structure for DFT had a new bond between two of the vacancy's anions. That gave no clearly lower form."]}, "run_times": {"this_property": ["The learned potential PET-OMat, relaxations of a supercell with a vacancy (95 atoms, 1 defect position): 2.1 min on 16 vCPUs (AMD EPYC).", "Our DFT code, r²SCAN relaxation in a fixed cell, 7 runs (9 k-points): from 38 s (96 atoms, 5 steps) to 2.2 min (95 atoms, 20 steps) on 16 vCPUs (AMD EPYC), summing to 10 min.", "Our DFT code, r²SCAN single point, 14 runs (95 atoms, spin-polarised): from 34 s to 86 s (both of those: 9 k-points) on 16 vCPUs (AMD EPYC), summing to 12 min.", "Our DFT code, r²SCAN single point, 2 runs (24 atoms): 12 s (36 k-points) and 14 s (48 k-points) on 4 vCPUs (Intel Xeon).", "Together these used 6.7 vCPU-hours.", "Its runs, timed or not, include those on the perfect crystal, but not any shared ones behind its element's energy."]}}